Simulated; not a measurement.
{"formula": "SrBiCuS3", "space_group": "P2_1/m", "property": "large polarons", "method": {"name": "r²SCAN, by Fröhlich's model and Feynman's solution of it, from the band masses, the Born charges and the vibrations at Γ", "program": "dft", "known_error": "In our tests on six simple semiconductors and halides, the electrons' coupling lay within 20% of the value that follows from measurements in five (listed by Devreese, arXiv:cond-mat/0004497) and was half of it in CuCl (whose measured phonon we took from memory), and holes, edges of d or f bands and compounds of Pb, Bi or Po weren't tested."}, "notes": ["Spin–orbit coupling is left out. Where an edge is made of the levels of Bi, other than s levels, it can change that carrier's mass severalfold, and the other values change with the mass.", "Masses are in electron masses, at the polar phonons' energy from each band edge, and α is the Fröhlich coupling. The model leaves out short-range forces, which can trap a carrier whatever its α.", "Here k is in the reciprocal vectors of the cell that is given.", "The remaining notes are on the crystal's structure and ground state.", "The ground state's two gaps alone don't show whether spin–orbit coupling has inverted the bands.", "r²SCAN puts Cu's and Ag's filled d levels too high, so such a compound's gap is typically 0.6 to 1.1 eV too narrow, and can close.", "With spin–orbit coupling a gap in r²SCAN is usually too narrow, unless the bands are inverted, so it needn't be nearer the real one than the gap without."], "caution": "Some of these results are doubtful; see the notes after them.", "values": {"electron_frohlich_coupling": 1.91, "electron_polaron_binding_meV": 58, "electron_polaron_mass_m_e": 0.86, "hole_frohlich_coupling": 3.98, "hole_polaron_binding_meV": 126, "hole_polaron_mass_m_e": null, "mean_longitudinal_polar_phonon_meV": 29}, "structure": {"cell": {"a": 8.471, "b": 3.974, "c": 8.665, "beta": 102.6}, "sites": [["Sr", "2e", 0.178, 0.25, 0.2358], ["Bi", "2e", 0.6661, 0.25, 0.1688], ["Cu", "2e", 0.08, 0.25, 0.5825], ["S", "2e", 0.1057, 0.25, 0.8637], ["S", "2e", 0.5728, 0.25, 0.8331], ["S", "2e", 0.7949, 0.25, 0.4936]], "relaxed_in": "r²SCAN", "starting_structure": "a calculated one from the Alexandria database"}, "ground_state": {"method": "r²SCAN", "program": "dft", "energy_above_hull_meV_per_atom": 15, "magnetic_order": "none"}, "notes_on_the_results": {"notes": ["ε∞ is 7.48 and ε₀ is 30.1, and 1/ε∞ − 1/ε₀, as a mean over directions, is 0.0989. The longitudinal polar modes that screen most lie between 22 and 35 meV.", "Electrons, at the zone-boundary point k = (0.5, 0, −0.5): the conductivity mass is 0.48, and α uses ⟨√m⟩² = 0.82. Summed over the polar modes, α is 1.91, and with a mean phonon of 30 meV the length √(ħ/2mω) is 12.5 Å. The polaron is bound by 58.2 meV, and its mass is 0.86. With the band's anisotropy, the coupling adds to the polaron's mass, to first order, as α = 2.92 would in a round band. By direction and band, the masses run from about 0.22 to 19 or more, so one mass stands for them only roughly. The band is no ellipsoid, and by a rough estimate its warping could change the polaron's mass by a tenth to a fifth.", "Holes, at the zone-boundary point k = (0, 0, 0.5): the conductivity mass is 1.5, and α uses ⟨√m⟩² = 3.6. Summed over the polar modes, α is 3.98, and with a mean phonon of 30 meV the length √(ħ/2mω) is 5.9 Å. The polaron is bound by 126 meV, and its mass is 11. With the band's anisotropy, the coupling adds to the polaron's mass, to first order, as α = 7.60 would in a round band. By direction and band, the masses run from about 0.54 to 46 or more, so one mass stands for them only roughly. The polaron's mass counts as no value, since at so strong a coupling it rises steeply with any error in α, and the carrier may trap itself. The conductivity mass and the polaron's mass are unsure, since they depend on how the band is interpolated and averaged between the calculated directions. At the zone-boundary point k = (0.5, 0, −0.5) the valence bands are within 0.02 eV of this edge, which a parabola with that conductivity mass wouldn't be, so the holes' values are rough.", "Each band within 0.12 eV of an edge is calculated out to 0.4 Å⁻¹ from it, and interpolated smoothly between the calculated directions. The conductivity mass is from the carriers' mean squared speed in those bands, by Boltzmann's weights. Their kT is set to two fifths of the phonons' energy, so that a parabolic band's current would be carried at that energy.", "For the coupling and the range of masses, a band is taken as a parabola in each direction, which understates α and the polaron's mass where it flattens further out. Where it doesn't reach the phonons' energy, the parabola is fitted where it comes nearest to that, and is rough. In the coupling, a split-off band counts by its Boltzmann factor at 300 K, or is left out if it's over 0.04 eV away and flat in some direction. A polaron's mass is the conductivity mass times the factor that Feynman's whole solution gives for the ellipsoid that best fits its band.", "With so narrow a calculated gap, ε∞ and a light band's mass can be far off, and the polarons' values with them.", "Spin–orbit coupling more than halves the gap in r²SCAN, so these values, which leave it out, may be far off.", "The remaining notes are on the crystal's structure and ground state.", "The crystal lies 15 meV per atom above another structure of this formula, one built by analogy with a form of SrLaCuS₃, in space group Pnma."]}, "run_times": {"this_property": ["r²SCAN DFPT Γ-point phonons, permittivity and Born charges with their ground state (12 atoms, 80 k-points, further k-points of its own for the field's response): 97 s on 16 vCPUs (Intel Xeon).", "r²SCAN single point with band energies, 2 runs (12 atoms, 36 k-points, bands at 105 k-points): 9 to 14 s each on 16 vCPUs (Intel Xeon).", "r²SCAN single point with band energies (12 atoms, 36 k-points, bands at 169 k-points): 31 s on 4 vCPUs (Intel Xeon).", "Together these used 34 vCPU-minutes."]}}